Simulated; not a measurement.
{"formula": "CsCl4F", "space_group": "C2/m", "property": "Bader charges", "method": {"name": "r²SCAN+rVV10, with Bader's analysis of the density", "program": "our DFT code", "known_error": "In our tests on over 100 crystals, our DFT code's and VASP's mean charges of an element differed by 0.01 e in the median, and by about 0.3 e at most, in perchlorates, where our DFT code's match a calculation with all the electrons."}, "notes": ["Sites are numbered by element in the order of the structure's list, and are given only where an element's atoms differ by 0.05 e or more.", "A Bader charge is not an oxidation state: in a salt it's usually smaller, and in an alloy it also counts how the atoms share the space.", "Our own script averages the atoms' charges, and gives any maximum of the density on a bond between two like atoms of a non-metal or metalloid to those atoms.", "The remaining notes are on the crystal's structure and ground state.", "The gap of a halide in r²SCAN+rVV10 is typically 25 to 35% too narrow, by our tests."], "values": {"mean_charges_e": {"Cs": 0.91, "Cl": -0.06, "F": -0.66}, "charges_of_unlike_sites_e": {"Cl1": -0.15, "Cl2": 0.02}, "mean_basin_volumes_Å3": {"Cs": 37.6, "Cl": 29.2, "F": 16.0}}, "structure": {"cell": {"a": 9.625, "b": 5.775, "c": 6.96, "beta": 95.41}, "sites": [["Cs", "2a", 0, 0, 0], ["Cl", "4i", 0.1552, 0, 0.5623], ["Cl", "4i", 0.323, 0, 0.7722], ["F", "2b", 0, 0.5, 0]], "relaxed_in": "r²SCAN+rVV10", "starting_structure": "a calculated one from the Alexandria database"}, "ground_state": {"method": "r²SCAN+rVV10", "program": "our DFT code", "energy_above_hull_meV_per_atom": 63, "magnetic_order": "none"}, "notes_on_the_results": {"notes": ["The basins leave out 12% of the cell, where the density is under 0.001 electrons per bohr³.", "The remaining notes are on the crystal's structure and ground state.", "The crystal's relaxation began in space group C2/c with 12 atoms in the primitive cell, and ended within 0.03 Å of the higher symmetry of space group C2/m."]}, "run_times": {"this_property": ["Our DFT code, r²SCAN+rVV10 single point with Bader charges (6 atoms, 192 k-points): 13 s on 4 vCPUs (AMD EPYC)."]}}